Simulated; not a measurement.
{"formula": "Rh5Al6", "space_group": "Immm", "property": "surface energy and work function", "of": {"face": "(1 0 0)", "termination": "Rh5Al6, with Rh5Al6 at 2.11 Å beneath it as cut"}, "method": {"name": "r²SCAN on a slab", "program": "dft", "known_error": "In our r²SCAN tests, work functions were 0.2 eV too low on average and up to 0.7 (37 faces of 16 crystals), and five elements' mean surface energies within 21% of measurement; compounds' are untested."}, "notes": ["The surface stress is rough: in our test on one face of a metal, it went from 0.8 to 1.9 N/m with the mesh and the thickness.", "The cut breaks 27.2 Rh–Al (2.54 to 2.61 Å), 10.9 Al–Al (2.95 Å) and 10.9 Rh–Rh (2.94 to 2.98 Å) bonds per nm², for the two new faces together.", "The slab is bare and stoichiometric. A learned potential (PET-OMat) chose its cut and starting positions, from which r²SCAN relaxed it. A reconstruction may have been missed, and no other thickness was tried."], "values": {"surface_energy_J_per_m2": 1.88, "work_function_eV": 4.77, "tensile_surface_stress_averaged_over_directions_N_per_m": 2.1, "outer_atoms_move_out_from_slab_middle_A": {"Rh": -0.09, "Al": {"least": 0.01, "greatest": 0.17}}}, "structure": {"cell": {"a": 4.212, "b": 5.816, "c": 12.64}, "sites": [["Rh", "2a", 0, 0, 0], ["Rh", "4i", 0, 0, 0.3292], ["Rh", "4j", 0.5, 0, 0.1619], ["Al", "4h", 0, 0.2344, 0.5], ["Al", "8l", 0, 0.2576, 0.1632]], "relaxed_in": "r²SCAN", "starting_structure": "a calculated one from the Alexandria database", "slab": {"atoms": 55, "thickness_A": 10.5, "surface_cell": {"a": 5.82, "b": 12.64, "gamma": 90.0}}}, "ground_state": {"method": "r²SCAN", "program": "dft", "energy_above_hull_meV_per_atom": 24, "magnetic_order": "none"}, "run_times": {"this_property": ["The learned potential PET-OMat, first guess at the structure, which DFT may not use (11 atoms): 7 s on 4 vCPUs (Intel Xeon).", "The learned potential PET-OMat, screening and relaxations of candidate slabs, 3 runs (at most 112 atoms): from 34 s (1 face) to 3.6 min (15 faces) on 16 vCPUs, summing to 4.8 min.", "r²SCAN relaxation in a fixed cell, 3 runs (cell with vacuum, 5 steps): from 22 s (22 atoms, 45 k-points) to 29 s (22 atoms, 63 k-points) on 16 vCPUs, summing to 76 s.", "r²SCAN single point, 6 runs: from 12 s (22 atoms, 130 k-points, cell with vacuum) to 55 s (55 atoms, 50 k-points, cell with vacuum) on 16 vCPUs, summing to 3.1 min.", "Together these used 2.4 vCPU-hours.", "These runs were for 3 cuts of its faces together."]}}